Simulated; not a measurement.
{"formula": "Sr2AgAu4Ga3", "space_group": "P-4m2", "property": "plasma frequency and Fermi velocity", "method": {"name": "r²SCAN", "program": "The DFT code and BoltzTraP2 26.3.1", "known_error": "In our tests on 28 metals, its plasma frequencies missed the measured ones by 13% in the median and were mostly too high, most of all in the magnets Fe and FeSn, at 1.7 and 2.6 times the measured."}, "notes": ["BoltzTraP2 interpolated the bands from 616 irreducible k-points. The sums over the Fermi surface are at 300 K, without spin–orbit coupling. The plasma frequency is Drude's, unscreened. All electrons are taken to have one mean free path λ, which isn't calculated. Correlations that make electrons heavier are left out."], "structure": {"cell": {"a": 4.504, "c": 10.763}, "sites": [["Sr", "2g", 0, 0.5, 0.2513], ["Ag", "1a", 0, 0, 0], ["Au", "1c", 0.5, 0.5, 0.5], ["Au", "1d", 0, 0, 0.5], ["Au", "2g", 0, 0.5, 0.8576], ["Ga", "1b", 0.5, 0.5, 0], ["Ga", "2g", 0, 0.5, 0.6216]], "relaxed_in": "r²SCAN", "starting_structure": "a calculated one from the Alexandria database"}, "values": {"plasma_frequency_eV": 5.22, "rms_fermi_velocity_1e5_m_per_s": 7.6, "resistivity_times_mean_free_path_1e-16_ohm_m2": 14.3, "lowest_plasma_frequency_eV": 4.5, "highest_plasma_frequency_eV": 5.55, "resistivity_times_mean_free_path_along_best_axis_1e-16_ohm_m2": 12.1, "resistivity_times_mean_free_path_along_worst_axis_1e-16_ohm_m2": 22.0}, "ground_state": {"method": "r²SCAN", "program": "dft", "energy_above_hull_meV_per_atom": 23, "magnetic_order": "none"}, "notes_on_the_results": {"notes": ["The plasma frequency is 5.55 eV in the ab plane and 4.50 along c, with a root mean square of 5.22. On their own k-mesh, these sums have 0.39 states per eV and atom at the Fermi level.", "The resistivity times λ is 12.1 × 10⁻¹⁶ Ω m² in the ab plane and 22.0 along c, with a harmonic mean of 14.3."]}, "run_times": {"this_property": ["r²SCAN single point with band energies (10 atoms, 196 k-points, bands at 42 k-points): 39 s on 4 vCPUs (Intel Xeon).", "r²SCAN single point with band energies, 6 runs (10 atoms, 196 k-points): from 16 s (bands at 105 k-points) to 39 s (bands at 320 k-points) on 16 vCPUs (AMD EPYC), summing to 2.9 min.", "BoltzTraP2, band interpolation and Boltzmann transport, 4 runs (10 atoms): from 7 s (8 bands, 105 irreducible k-points) to 14 s (8 bands, 616 irreducible k-points) on 4 vCPUs (AMD EPYC), summing to 40 s.", "Together these used 52 vCPU-minutes."]}}